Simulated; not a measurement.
{"material": "amorphous Hf₀.₇Sm₀.₃O₁.₈₅ on GaN", "family": "amorphous insulators on GaN and silicon carbide", "design": {"channel": "GaN", "host": "Hf", "guest": "Sm", "share": 0.3, "nitrogen": 0}, "what": "one cell of amorphous Hf₀.₇Sm₀.₃O₁.₈₅", "formula": "Hf24Sm10O63", "method": "Quenched from the melt with the learned potential PET-MAD, which also gave the vibrations, and relaxed with its cell in r²SCAN (our DFT code). The gap with vibrations is from one snapshot, so its difference from the gap at rest is noisy. A gap is at Γ. It passes over one filled level for every 20 anions, and up to as many empty ones that are spread over fewer than ten atoms. The optical permittivity is from r²SCAN in VASP.", "check_against_measurements": {"summary": "Barriers for holes were compared with 18 photoemission values from three groups, mostly of simple oxides on GaN. A change of insulator within one group's values was 0.63 eV off, against 1.03 eV for predicting no change, but among the metal oxides alone it was hardly better than predicting no change. Barriers for electrons failed the same check (1.6 eV off, no better than no change), and oxynitrides, the interface's own dipole and the other properties are unchecked.", "properties": {"barrier for holes": {"bar": "missed, with an error in a change of 0.63 eV, where 0.5 was allowed and predicting no change gives 1.03", "least_change_taken_as_resolved": "0.65 eV"}}, "failed": {"barrier for electrons": "an error in a change of 1.63 eV, against a bar of 0.50 and 1.60 for predicting no change"}}, "known_limit": "Against 12 measured cases on GaN and SiC, ten of this method's conduction edges were within about 0.8 eV, as often high as low. MgO's was about 3 eV too low, and that of an oxide of Al and Ti 1.5 eV too high. So a change in the barrier for electrons between insulators was no better than predicting none. Where our DFT code holds a lanthanide's 4f shell in the core, it uses pslibrary's PAW files with an added f projector. That projector was set by agreement with VASP, so a repeat in VASP isn't wholly independent.", "caveats": ["The learned potential treated Sm as Y. DFT has Sm with its 4f shell in the core, so the edges leave out any 4f levels.", "By our own rule, a cell is partly crystallised if its cations' strongest Bragg peak is over half a perfect crystal's. Glassy ones have 0.15 to 0.4 of it, and some lie between.", "The hybrid's gaps of these glasses can miss those of real films by about 2 eV either way. Silica's is 9.9 eV against a measured 8.9 (Afanas'ev and Stesmans, 2000), and MgO's barriers on GaN are 2.3 eV for holes and 0.1 for electrons, against a measured 1.2 and 2.8 (Supardan and colleagues, 2019)."], "quench_ps": 13.8, "partly_crystallised": false, "density_g_cm3": 8.501, "optical_permittivity_zz": 4.069, "gap_ev": {"r2scan": 4.64, "hse06": 5.682, "dielectric_dependent_pbe0": 6.391, "dielectric_dependent_pbe0_with_vibrations": 6.073}, "cations": {"Hf": {"anions_around": 6.333, "median_bond_angstrom": 2.1}, "Sm": {"anions_around": 7.0, "median_bond_angstrom": 2.405}}, "largest_force_left_ev_angstrom": 0.033, "structure_from_learned_potential": {"lattice_angstrom": [[10.92, 0.0, 0.0], [0.0, 10.92, 0.0], [0.0, 0.0, 10.92]], "sites_fractional": [["Hf", 0.1491, 0.3051, 0.0318], ["O", 0.2499, 0.6621, 0.715], ["O", 0.8053, 0.3794, 0.0935], ["O", 0.7143, 0.8134, 0.5798], ["Hf", 0.9074, 0.0708, 0.9279], ["Hf", 0.8216, 0.5473, 0.012], ["Sm", 0.1056, 0.5686, 0.8372], ["Hf", 0.0705, 0.5421, 0.2524], ["O", 0.0751, 0.7371, 0.2188], ["O", 0.2991, 0.884, 0.8444], ["O", 0.2388, 0.1145, 0.9557], ["Hf", 0.8905, 0.7469, 0.3194], ["O", 0.0919, 0.4614, 0.0934], ["O", 0.2459, 0.5912, 0.2925], ["O", 0.7369, 0.651, 0.8587], ["Sm", 0.4682, 0.469, 0.0336], ["Hf", 0.2612, 0.7706, 0.2616], ["O", 0.8544, 0.828, 0.1422], ["Hf", 0.4052, 0.5652, 0.7439], ["O", 0.662, 0.0843, 0.3114], ["O", 0.7947, 0.5554, 0.5924], ["O", 0.0384, 0.9231, 0.8995], ["O", 0.7534, 0.8853, 0.3246], ["O", 0.3909, 0.2716, 0.4264], ["Sm", 0.6163, 0.7625, 0.2028], ["Hf", 0.9435, 0.4804, 0.5163], ["O", 0.0063, 0.2225, 0.9502], ["O", 0.241, 0.7761, 0.4486], ["Sm", 0.0282, 0.2883, 0.7515], ["Hf", 0.3939, 0.8375, 0.6873], ["Hf", 0.3379, 0.1445, 0.555], ["O", 0.7663, 0.0974, 0.0675], ["O", 0.5763, 0.5304, 0.6646], ["O", 0.2905, 0.9691, 0.6138], ["Hf", 0.3829, 0.782, 0.9831], ["Hf", 0.2369, 0.0495, 0.1368], ["O", 0.5441, 0.7981, 0.3951], ["Hf", 0.5195, 0.3807, 0.5393], ["O", 0.4312, 0.416, 0.8426], ["O", 0.4784, 0.0551, 0.4649], ["Hf", 0.0231, 0.8238, 0.0552], ["O", 0.6235, 0.3022, 0.401], ["O", 0.1105, 0.4305, 0.3996], ["O", 0.1536, 0.2043, 0.1919], ["O", 0.0787, 0.8897, 0.6511], ["Sm", 0.7879, 0.223, 0.471], ["Hf", 0.5076, 0.1875, 0.2966], ["O", 0.5677, 0.312, 0.1584], ["O", 0.4571, 0.2243, 0.6736], ["O", 0.1669, 0.1151, 0.4806], ["O", 0.0721, 0.5028, 0.6474], ["O", 0.3347, 0.3214, 0.0346], ["Sm", 0.6318, 0.1302, 0.7407], ["O", 0.544, 0.9346, 0.727], ["Hf", 0.8343, 0.0194, 0.2177], ["Hf", 0.1403, 0.9263, 0.4757], ["O", 0.55, 0.517, 0.4177], ["O", 0.3305, 0.611, 0.9568], ["O", 0.6485, 0.5844, 0.1114], ["O", 0.8679, 0.3899, 0.3687], ["O", 0.5305, 0.1876, 0.9116], ["O", 0.9989, 0.6302, 0.4199], ["O", 0.91, 0.1291, 0.3372], ["O", 0.4178, 0.7447, 0.1664], ["O", 0.7802, 0.2014, 0.8559], ["Hf", 0.3613, 0.246, 0.858], ["O", 0.1988, 0.9505, 0.2943], ["Hf", 0.16, 0.0014, 0.7786], ["Hf", 0.6311, 0.948, 0.4551], ["O", 0.2258, 0.8573, 0.0765], ["Hf", 0.734, 0.4688, 0.7514], ["O", 0.966, 0.8824, 0.4349], ["Hf", 0.6524, 0.8134, 0.847], ["O", 0.4024, 0.0808, 0.19], ["O", 0.3554, 0.4571, 0.5976], ["O", 0.6838, 0.3185, 0.642], ["Sm", 0.708, 0.4572, 0.2717], ["O", 0.9851, 0.0881, 0.7481], ["O", 0.9019, 0.4608, 0.8407], ["Sm", 0.8806, 0.9216, 0.6422], ["O", 0.1764, 0.3791, 0.8573], ["O", 0.5711, 0.84, 0.0067], ["O", 0.7415, 0.056, 0.574], ["O", 0.6571, 0.4285, 0.919], ["O", 0.9551, 0.294, 0.5648], ["O", 0.8917, 0.5869, 0.1902], ["Hf", 0.6213, 0.66, 0.5128], ["O", 0.736, 0.6517, 0.3558], ["O", 0.9806, 0.6692, 0.9654], ["Hf", 0.6874, 0.2617, 0.0098], ["O", 0.7847, 0.942, 0.8286], ["O", 0.4473, 0.6979, 0.5868], ["Sm", 0.224, 0.5796, 0.5119], ["O", 0.484, 0.724, 0.8217], ["O", 0.991, 0.0115, 0.1051], ["Sm", 0.068, 0.241, 0.3698], ["O", 0.2297, 0.1739, 0.7238]]}, "structure_after_r2scan": {"lattice_angstrom": [[10.872, -0.207, 0.027], [-0.207, 11.311, -0.156], [0.027, -0.156, 10.8]], "sites_fractional": [["Hf", 0.1466, 0.308, 0.0377], ["O", 0.2546, 0.6669, 0.7184], ["O", 0.8102, 0.3787, 0.0946], ["O", 0.7167, 0.7747, 0.6426], ["Hf", 0.9045, 0.0645, 0.935], ["Hf", 0.8238, 0.5408, 0.0173], ["Sm", 0.109, 0.5633, 0.844], ["Hf", 0.0703, 0.5529, 0.2499], ["O", 0.072, 0.7435, 0.2189], ["O", 0.3113, 0.8915, 0.8326], ["O", 0.2377, 0.1095, 0.9492], ["Hf", 0.8911, 0.7506, 0.3237], ["O", 0.0909, 0.4633, 0.0913], ["O", 0.2473, 0.6095, 0.2827], ["O", 0.739, 0.6366, 0.87], ["Sm", 0.4771, 0.4682, 0.035], ["Hf", 0.2608, 0.7837, 0.2574], ["O", 0.8484, 0.8239, 0.1486], ["Hf", 0.4087, 0.5718, 0.748], ["O", 0.6556, 0.0848, 0.3126], ["O", 0.8003, 0.5378, 0.5916], ["O", 0.0363, 0.9215, 0.8999], ["O", 0.7521, 0.8907, 0.3411], ["O", 0.3826, 0.2731, 0.426], ["Sm", 0.6218, 0.7647, 0.1999], ["Hf", 0.9522, 0.4805, 0.5145], ["O", 0.0049, 0.2144, 0.9642], ["O", 0.2556, 0.7923, 0.4534], ["Sm", 0.0167, 0.2796, 0.7583], ["Hf", 0.3789, 0.8319, 0.6603], ["Hf", 0.3312, 0.1475, 0.553], ["O", 0.7657, 0.1009, 0.0747], ["O", 0.5796, 0.5334, 0.673], ["O", 0.2878, 0.9789, 0.6123], ["Hf", 0.3923, 0.7925, 0.9714], ["Hf", 0.2322, 0.0496, 0.1296], ["O", 0.5464, 0.7973, 0.41], ["Hf", 0.5157, 0.3797, 0.5485], ["O", 0.4298, 0.4192, 0.8383], ["O", 0.4593, 0.0622, 0.4418], ["Hf", 0.0199, 0.8252, 0.0544], ["O", 0.6169, 0.3011, 0.4074], ["O", 0.1149, 0.4431, 0.389], ["O", 0.1572, 0.2009, 0.1868], ["O", 0.0842, 0.8877, 0.6526], ["Sm", 0.7853, 0.2212, 0.4715], ["Hf", 0.5029, 0.1876, 0.2961], ["O", 0.5723, 0.3082, 0.161], ["O", 0.4549, 0.2262, 0.6711], ["O", 0.1588, 0.1142, 0.4831], ["O", 0.079, 0.5073, 0.6453], ["O", 0.3328, 0.3214, 0.0357], ["Sm", 0.6248, 0.1222, 0.7414], ["O", 0.53, 0.9396, 0.6445], ["Hf", 0.8274, 0.0166, 0.2239], ["Hf", 0.1442, 0.9321, 0.4763], ["O", 0.5521, 0.5121, 0.428], ["O", 0.3537, 0.6194, 0.9463], ["O", 0.652, 0.5814, 0.1162], ["O", 0.8753, 0.3841, 0.3654], ["O", 0.5263, 0.1952, 0.912], ["O", 0.9959, 0.6315, 0.4188], ["O", 0.9123, 0.1249, 0.3379], ["O", 0.417, 0.7679, 0.1622], ["O", 0.7851, 0.1932, 0.8574], ["Hf", 0.3584, 0.2529, 0.8552], ["O", 0.1983, 0.9537, 0.2916], ["Hf", 0.1664, 0.0037, 0.7829], ["Hf", 0.6072, 0.9594, 0.4595], ["O", 0.2233, 0.8582, 0.0687], ["Hf", 0.735, 0.4662, 0.7525], ["O", 0.9695, 0.8789, 0.4384], ["Hf", 0.6694, 0.7882, 0.831], ["O", 0.3986, 0.0865, 0.1783], ["O", 0.3545, 0.455, 0.6054], ["O", 0.6794, 0.3164, 0.6512], ["Sm", 0.71, 0.4575, 0.2806], ["O", 0.9852, 0.0792, 0.7537], ["O", 0.903, 0.4571, 0.8436], ["Sm", 0.8821, 0.9175, 0.6442], ["O", 0.1757, 0.3717, 0.8615], ["O", 0.5778, 0.8308, 0.9957], ["O", 0.7411, 0.0466, 0.5689], ["O", 0.6613, 0.4196, 0.9235], ["O", 0.9601, 0.2992, 0.562], ["O", 0.8899, 0.5875, 0.1945], ["Hf", 0.6177, 0.6601, 0.5184], ["O", 0.7351, 0.6591, 0.3656], ["O", 0.9791, 0.6691, 0.97], ["Hf", 0.6915, 0.2589, 0.0131], ["O", 0.7753, 0.9395, 0.8368], ["O", 0.4371, 0.6788, 0.5774], ["Sm", 0.2386, 0.5855, 0.5076], ["O", 0.4877, 0.7455, 0.7971], ["O", 0.9843, 0.0048, 0.1087], ["Sm", 0.0739, 0.248, 0.3701], ["O", 0.227, 0.1748, 0.7238]]}, "run_times": ["r²SCAN and HSE06 on the channel's crystal in our DFT code (4 atoms): 11 s on 16 vCPUs (Intel Xeon).", "melt, quench and vibrations of the glass with PET-MAD, 6 runs (97 atoms): 1,700 to 1,896 s each on 4 vCPUs (AMD EPYC).", "r²SCAN relaxation of the glass in our DFT code, 6 runs (97 atoms): 146 to 876 s each on 16 vCPUs (AMD EPYC, Intel Xeon).", "levels of the glass in our DFT code, once with HSE06 and twice with dielectric-dependent PBE0, 6 runs (97 atoms): 410 to 712 s each on 16 vCPUs (AMD EPYC, Intel Xeon).", "melt and quench of the insulator on the channel with PET-MAD, 10 runs (274 atoms): 777 to 2,277 s each on 16 vCPUs (AMD EPYC, Intel Xeon).", "r²SCAN relaxation of the stack in our DFT code, 10 runs (364 atoms): 471 to 850 s each on 16 vCPUs (AMD EPYC, Intel Xeon)."]}